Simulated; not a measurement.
{"formula": "HfTiO4", "space_group": "P-1", "property": "Seebeck coefficient against doping and temperature", "of": {"carriers": "holes"}, "method": {"name": "Boltzmann equation at a constant relaxation time, on HSE06's bands with spin–orbit coupling, as our own script fitted them to its levels and r²SCAN's", "program": "The DFT code and BoltzTraP2 26.3.1"}, "notes": ["BoltzTraP2 interpolated the bands from 426 k-points that symmetry leaves distinct, and misses further points near the edges by about 2 meV.", "Each mass is that of one parabolic band with as many holes and the same conductivity or Seebeck coefficient.", "The values without an axis are for grains of all orientations side by side. In so low a symmetry the axes are the conductivity's principal ones, which are found anew at each doping and temperature.", "While one sign of carrier conducts, the coefficient depends on how the relaxation time changes with energy, and not on its length. The second set of values has scattering in proportion to the density of states, which in doped crystals missed measurements by more, nearly always falling short, and sometimes had the wrong sign.", "Doping only moves the Fermi level in the static crystal's bands, which is crude at 10²¹ per cm³. Phonon drag and polarons are left out, and whether the crystal can be so doped or so heated isn't calculated.", "The remaining notes are on the crystal's structure and ground state.", "In a wide-gap oxide of Ti, V, Nb, Ta, Mo or W, the gap in r²SCAN is typically 0 to 15% below the measured edge of absorption, by our tests."], "caution": "Some of these results are doubtful; see the notes after them.", "values": {"net_doping_per_cm3": [1e+18, 1e+19, 1e+20, 1e+21], "seebeck_coefficient_microvolt_per_K": {"300 K": [656, 458, 269, 125], "600 K": [787, 589, 393, 213], "900 K": [852, 653, 456, 264]}, "seebeck_coefficient_with_scattering_by_density_of_states_microvolt_per_K": {"300 K": [563, 365, 176, 46], "600 K": [685, 487, 292, 122], "900 K": [761, 563, 366, 183]}, "seebeck_coefficient_by_axis_microvolt_per_K": {"best conducting": {"300 K": [653, 456, 267, 119], "600 K": [776, 578, 382, 200], "900 K": [842, 644, 446, 255]}, "second": {"300 K": [658, 461, 270, 124], "600 K": [799, 601, 405, 230], "900 K": [866, 668, 471, 280]}, "third": {"300 K": [659, 462, 273, 142], "600 K": [800, 602, 405, 222], "900 K": [853, 655, 457, 263]}}, "conductivity_over_relaxation_time_1e18_per_ohm_m_s": {"300 K": [0.013, 0.13, 1.3, 10], "600 K": [0.0096, 0.096, 0.95, 8.6], "900 K": [0.0078, 0.078, 0.78, 7.4]}, "conductivity_over_relaxation_time_by_axis_1e18_per_ohm_m_s": {"best conducting": {"300 K": [0.022, 0.22, 2.1, 17], "600 K": [0.015, 0.15, 1.5, 13], "900 K": [0.011, 0.11, 1.1, 11]}, "second": {"300 K": [0.011, 0.11, 1.0, 7.9], "600 K": [0.0081, 0.081, 0.8, 7.3], "900 K": [0.0071, 0.07, 0.7, 6.8]}, "third": {"300 K": [0.0076, 0.076, 0.73, 5.8], "600 K": [0.0059, 0.059, 0.58, 5.5], "900 K": [0.005, 0.05, 0.49, 4.7]}}, "fermi_level_below_the_valence_band_top_eV": {"300 K": [-0.13, -0.07, -0.01, 0.08], "600 K": [-0.34, -0.22, -0.1, 0.04], "900 K": [-0.57, -0.39, -0.21, -0.02]}, "conductivity_mass_in_electron_masses": {"300 K": [2.1, 2.1, 2.2, 2.8], "600 K": [2.9, 2.9, 3.0, 3.3], "900 K": [3.6, 3.6, 3.6, 3.8]}, "seebeck_mass_in_electron_masses": {"300 K": [3.5, 3.5, 3.7, 4.7], "600 K": [4.9, 4.9, 4.9, 5.4], "900 K": [5.3, 5.3, 5.4, 5.5]}, "highest_power_factor_over_relaxation_time_1e10_W_per_m_K2_s": {"300 K": 16, "600 K": 39, "900 K": 52}, "doping_at_that_power_factor_per_cm3": {"300 K": 1e+21, "600 K": 1e+21, "900 K": 1e+21}, "seebeck_coefficient_at_that_power_factor_microvolt_per_K": {"300 K": 125, "600 K": 213, "900 K": 264}, "gap_of_these_bands_eV": 4.91}, "structure": {"cell": {"a": 4.88, "b": 5.021, "c": 5.354, "alpha": 94.65, "beta": 92.22, "gamma": 94.22}, "sites": [["Hf", "2i", 0.0248, 0.2801, 0.2184], ["Ti", "2i", 0.473, 0.2427, 0.6911], ["O", "2i", 0.218, 0.0831, 0.8826], ["O", "2i", 0.2474, 0.5915, 0.0779], ["O", "2i", 0.2557, 0.524, 0.5628], ["O", "2i", 0.291, 0.0434, 0.3849]], "relaxed_in": "r²SCAN", "starting_structure": "an ordered model of a disordered alloy, made by putting other elements into a structure from the Materials Project or the Crystallography Open Database and relaxing it with the learned potential PET-OMat"}, "ground_state": {"method": "r²SCAN", "program": "dft", "energy_above_hull_meV_per_atom": 16, "magnetic_order": "none"}, "notes_on_the_results": {"notes": ["The bands are r²SCAN's, corrected by a fit to HSE06's own levels at 49 k-points. Near the edges the fit misses a point that is left out of it by about 5 meV, on average.", "The bands have a gap of 4.91 eV, against a gap of 3.65 eV in r²SCAN with spin–orbit coupling.", "Within 0.3 eV of their top, the valence bands have maxima at a point near k = (0.07, 0.24, 0.08) (2 valleys), at Γ (one valley, 0.13 eV lower), at Γ (one valley, 0.16 eV lower), at a point near k = (0, 0.21, 0.22) (2 valleys, 0.19 eV lower) and further off at other points. Here k is in the reciprocal axes of the conventional cell. Valleys with a barrier of under 15 meV between them count as one.", "The highest power factor is sought among the dopings of 10¹⁷ to 10²¹ per cm³ that give the coefficient the carriers' own sign, and leave the Fermi level within 0.5 eV of the gap. At 300, 600 and 900 K it is still rising at one of those limits."], "on_the_method": {"known_error": "In our only tests with gaps over 1 eV in r²SCAN, on three oxides and TiCoSb, whose gaps reach 2.2 eV, it fell short of all 14 measured coefficients, typically by a third."}}, "run_times": {"this_property": ["r²SCAN+SOC single point with band energies, 7 runs (12 atoms, 80 k-points): from 9 s (bands at 18 k-points) to 21 s (bands at 101 k-points) on 16 vCPUs (AMD EPYC), summing to 2.1 min.", "Gaussian-process model of a hybrid's correction to the bands, 3 runs: 4 to 5 s each on 4 vCPUs (AMD EPYC), summing to 14 s.", "HSE06+SOC single point with band energies, 2 runs (12 atoms, 36 k-points, light settings): 83 s (bands at 12 k-points) and 90 s (bands at 18 k-points) on 16 vCPUs (AMD EPYC).", "BoltzTraP2, band interpolation and Boltzmann transport (12 atoms, 13 bands, 426 irreducible k-points): 9 s on 4 vCPUs (AMD EPYC).", "BoltzTraP2, band interpolation and search for valleys (12 atoms, 13 bands, 426 irreducible k-points): 4 s on 4 vCPUs (AMD EPYC).", "Together these used 81 vCPU-minutes."]}}